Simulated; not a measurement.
{"material": "amorphous SiO₂/largely crystalline HfO₂ with an oxide layer of 75% Ce and 25% Tc", "family": "dipole layers between amorphous silica and largely crystalline hafnia", "design": {"dopant": "Ce", "codopant": "Tc", "share": 25}, "added_cations_1e14_per_cm2": {"Ce": 5.44, "Tc": 1.81}, "method": "Learned potentials made this structure. NEP89 quenched the two films, and PET-MAD relaxed them, and then, with every mass set to 25 u, melted the middle of the stack at 5000 K, held it at 3200 K for 4.5 ps, cooled it to 1400 K in 9 ps and then to 100 K, and relaxed it. r²SCAN at 500 eV (PAW, Γ point, dipole correction) then relaxed it for up to 12 steps, towards 0.12 eV/Å. Atoms tagged 0 stayed where the potentials put them, and those tagged 2 moved as one body. The undoped stacks' and crystalline oxides' values were calculated beforehand in the DFT code, with the same PAW files. A threshold shift is the vacuum step of a blank, which is the same stack with a layer of HfO₂, less this stack's. In trials with Tc alone, no chain of bonds joined the silica to the hafnia in 8 of 11 cells. The shift of such a cell is that of two separate faces with the oxide between them, and not of a bonded gate stack.", "check_against_measurements": "This method missed its check: for six elements, differences between mean shifts were 0.32 V off, where 0.25 was allowed and predicting no change gives 0.44. That supports a large change's direction, and not its size. The other quantities are unchecked. No measured shift was compared for Ce. No measured shift was compared for Tc.", "limits": "There is no silicon channel, gate metal or fixed charge, and the layer was put at the interface by hand. The potentials have no explicit long-range electrostatics. PET-MAD's energies favour large dipoles more than r²SCAN's do, so it probably exaggerates differences between layers. The slab's free faces can set its gap. The melt's height is fixed by an assumed volume for each oxide, which the added thickness mostly repeats.", "note": "This is one small glass. Its step scatters from glass to glass by 0.6 to 1.2 V, depending on the layer, so only the mean of many is a prediction. A state's shares are as the DFT code divides it among the atoms, and another division would give other shares.", "zero_of_the_shifts": "The blank only adds HfO₂ to HfO₂, which should shift nothing, yet its vacuum step lies 0.26 ± 0.05 V from that of the stack with no layer, for an unknown cause. So the zero of these shifts is unsure by about that much, and those from the blank were mostly more negative than the measured ones.", "threshold_shift_of_all_cells_V": {"mean": -0.52, "standard_error": 0.061, "cells": 114, "mean_from_the_stack_with_no_layer": -0.253}, "r2SCAN": {"vacuum_step_hafnia_less_silica_eV": -0.317, "slab_gap_eV": 1.057, "highest_filled_state_shares": {"O": 0.71, "Si": 0.0, "Hf": 0.01, "Ce": 0.28, "Tc": 0.0}, "lowest_empty_state_shares": {"O": 0.04, "Si": 0.0, "Hf": 0.0, "Ce": 0.96, "Tc": 0.01}, "threshold_shift_V": -0.737, "largest_force_left_eV_per_angstrom": 1.081, "dopants": {"Ce": {"effective_coordination_number": 4.24, "oxygen_bond_angstrom": 2.122, "share_of_its_oxygens_on_Si": 0.15, "share_of_its_oxygens_on_Hf": 0.4}, "Tc": {"effective_coordination_number": 4.01, "oxygen_bond_angstrom": 1.742, "share_of_its_oxygens_on_Si": 0.0, "share_of_its_oxygens_on_Hf": 0.33}}, "Si_O_Si_bridges": 46, "oxygens_on_one_Si": 4, "O_O_bonds": 0}, "structure_from_the_learned_potentials": {"cell_angstrom": [10.5, 10.5, 30.0], "elements": "O Si O O O Si Si Si Si O O Si O O Si O O Si O O O Si O O O O O Si Si Si O O O O O Si O Si O Si O O O Si Si O O O Si Si O O Si O Si O O O O O O Si O O Si O O O O O O Si Hf O O Hf O Hf O Hf O O Hf O Hf O O O O O Hf Hf Hf O O Hf O O O Hf O Hf O Hf O O O O Hf Hf Hf Hf O Hf O O O Hf O O O O O Hf O Hf O O O O Hf O O O O Hf O O O O O Hf O O O O Ce O O O O O Ce Ce O O O O Ce O Tc Tc O O Ce O Ce O O O O", "tags": "000101101000011110101101111000110100010111000001100111101000011001010111222211211122221111112221221122221111221112222112212122111112211121222211111111111111111111111111111", "positions_angstrom": [[9.705, 2.914, 5.183], [5.353, 4.503, 6.594], [2.316, 9.972, 5.708], [6.143, 3.577, 10.471], [0.91, 6.389, 7.524], [9.088, 6.355, 11.981], [6.824, 9.738, 10.806], [0.956, 6.766, 5.925], [1.532, 7.105, 11.563], [6.154, 0.969, 7.79], [7.594, 1.298, 5.621], [10.492, 2.656, 8.334], [0.578, 3.699, 7.238], [7.505, 8.736, 9.777], [4.875, 2.608, 10.892], [1.448, 7.238, 9.935], [1.886, 10.145, 10.235], [9.18, 1.547, 5.96], [5.476, 10.164, 10.017], [6.654, 5.392, 6.215], [1.086, 3.795, 11.583], [1.654, 10.001, 11.83], [1.204, 1.643, 8.712], [0.04, 10.183, 12.231], [0.69, 3.453, 19.168], [7.891, 0.337, 11.316], [6.434, 9.074, 12.245], [7.882, 5.614, 7.22], [3.874, 9.891, 6.245], [2.011, 6.292, 8.71], [0.097, 6.884, 12.313], [6.366, 6.229, 9.867], [5.508, 2.968, 6.077], [2.568, 5.901, 11.829], [10.183, 0.298, 5.61], [0.75, 9.684, 6.174], [4.953, 0.424, 5.542], [7.651, 7.182, 9.481], [9.308, 1.839, 7.558], [2.422, 4.497, 11.024], [9.902, 0.24, 9.821], [3.684, 3.594, 11.347], [0.666, 5.363, 5.101], [6.073, 1.426, 6.224], [3.725, 6.947, 6.407], [9.153, 5.271, 6.376], [5.13, 4.514, 8.215], [2.261, 4.849, 9.426], [10.026, 3.552, 11.26], [10.303, 4.247, 5.917], [4.221, 5.457, 5.95], [9.911, 3.422, 9.639], [0.851, 0.124, 9.101], [8.419, 9.338, 14.387], [6.307, 4.681, 9.319], [3.804, 10.355, 7.809], [9.632, 2.11, 11.862], [2.442, 7.147, 5.471], [4.506, 8.368, 6.17], [0.769, 9.697, 7.807], [0.193, 8.203, 5.708], [7.256, 8.47, 13.639], [7.825, 4.249, 15.066], [7.91, 7.113, 7.871], [4.909, 0.551, 8.759], [2.084, 8.477, 12.217], [7.689, 4.542, 8.441], [4.346, 1.853, 9.537], [3.37, 6.848, 8.003], [2.577, 0.431, 12.715], [8.876, 6.713, 10.413], [9.474, 0.6, 11.337], [0.849, 6.481, 24.46], [0.841, 2.478, 22.892], [0.849, 5.004, 23.076], [4.347, 1.227, 24.472], [7.864, 8.779, 19.287], [2.586, 10.101, 19.456], [2.599, 5.33, 24.892], [0.823, 2.209, 20.759], [2.597, 3.614, 21.123], [7.858, 0.748, 19.051], [6.096, 3.89, 23.366], [6.099, 0.078, 24.899], [0.845, 1.223, 24.472], [7.845, 10.257, 23.078], [6.155, 1.06, 20.983], [2.35, 5.883, 14.665], [2.572, 6.318, 20.968], [6.014, 10.067, 17.417], [6.098, 4.866, 19.569], [4.382, 2.211, 20.772], [7.847, 6.479, 24.463], [4.344, 7.727, 22.885], [0.847, 10.259, 23.071], [9.555, 4.868, 19.582], [2.596, 2.52, 24.846], [7.842, 2.48, 22.886], [3.905, 3.754, 15.415], [9.602, 10.005, 19.487], [6.1, 7.77, 24.84], [7.846, 1.228, 24.47], [4.348, 10.255, 23.083], [2.597, 3.888, 23.37], [4.336, 5.922, 19.291], [2.635, 8.85, 21.207], [0.786, 0.826, 19.144], [6.075, 6.336, 21.035], [6.097, 9.142, 23.368], [9.596, 9.144, 23.356], [6.143, 10.046, 19.544], [2.553, 4.896, 19.46], [2.76, 0.099, 17.434], [4.348, 6.474, 24.467], [2.591, 7.772, 24.837], [9.589, 2.524, 24.848], [7.843, 7.73, 22.877], [0.841, 7.443, 20.76], [7.841, 3.484, 19.269], [9.598, 5.335, 24.89], [4.346, 5.003, 23.077], [6.604, 2.251, 16.698], [9.597, 7.775, 24.827], [4.316, 7.433, 20.742], [4.344, 2.476, 22.887], [2.596, 9.141, 23.362], [4.651, 6.903, 16.604], [4.449, 0.806, 19.238], [9.61, 8.849, 21.208], [6.048, 8.842, 21.2], [7.837, 7.416, 20.78], [9.598, 0.08, 24.888], [6.097, 5.328, 24.891], [9.599, 3.6, 21.233], [9.583, 6.328, 21.056], [7.868, 2.159, 20.743], [2.592, 0.078, 24.891], [7.831, 6.001, 19.288], [7.846, 5.007, 23.075], [0.849, 7.729, 22.874], [6.094, 2.521, 24.841], [9.595, 3.892, 23.371], [6.074, 3.613, 21.224], [9.157, 4.72, 17.365], [2.244, 8.786, 15.214], [8.012, 7.106, 12.971], [4.595, 10.491, 13.347], [9.712, 10.104, 17.249], [0.877, 8.819, 19.272], [9.124, 4.714, 11.968], [6.477, 4.687, 17.371], [5.911, 8.59, 14.546], [7.823, 0.349, 16.601], [0.742, 1.794, 17.113], [4.291, 8.756, 19.149], [4.497, 3.407, 19.137], [1.006, 3.725, 15.527], [2.566, 2.802, 17.389], [4.381, 1.81, 17.181], [9.586, 1.038, 20.928], [2.462, 4.635, 15.779], [7.823, 3.819, 16.672], [2.451, 5.402, 17.341], [0.789, 5.97, 19.28], [4.284, 8.657, 16.472], [0.64, 0.806, 15.171], [0.407, 9.373, 14.97], [9.02, 2.269, 16.74], [5.27, 1.617, 12.09], [4.59, 0.562, 15.239], [2.586, 1.093, 20.889]]}, "structure_after_r2SCAN": {"cell_angstrom": [10.5, 10.5, 30.0], "elements": "O Si O O O Si Si Si Si O O Si O O Si O O Si O O O Si O O O O O Si Si Si O O O O O Si O Si O Si O O O Si Si O O O Si Si O O Si O Si O O O O O O Si O O Si O O O O O O Si Hf O O Hf O Hf O Hf O O Hf O Hf O O O O O Hf Hf Hf O O Hf O O O Hf O Hf O Hf O O O O Hf Hf Hf Hf O Hf O O O Hf O O O O O Hf O Hf O O O O Hf O O O O Hf O O O O O Hf O O O O Ce O O O O O Ce Ce O O O O Ce O Tc Tc O O Ce O Ce O O O O", "tags": "000101101000011110101101111000110100010111000001100111101000011001010111222211211122221111112221221122221111221112222112212122111112211121222211111111111111111111111111111", "positions_angstrom": [[9.705, 2.914, 5.183], [5.353, 4.503, 6.594], [2.316, 9.972, 5.708], [6.182, 3.526, 10.441], [0.91, 6.389, 7.524], [9.099, 6.196, 11.794], [6.737, 9.649, 10.896], [0.956, 6.766, 5.925], [1.488, 7.1, 11.556], [6.154, 0.969, 7.79], [7.594, 1.298, 5.621], [10.492, 2.656, 8.334], [0.578, 3.699, 7.238], [7.514, 8.604, 9.981], [4.884, 2.626, 10.872], [1.451, 7.242, 9.936], [1.797, 10.112, 10.269], [9.18, 1.547, 5.96], [5.478, 10.122, 9.992], [6.654, 5.392, 6.215], [1.15, 3.622, 11.535], [1.554, 9.977, 11.88], [1.204, 1.643, 8.712], [-0.061, 10.085, 12.162], [0.545, 1.876, 18.966], [7.822, 0.239, 11.386], [6.248, 9.0, 12.336], [7.882, 5.614, 7.22], [3.874, 9.891, 6.245], [2.011, 6.292, 8.71], [0.015, 6.865, 12.29], [6.384, 6.182, 9.888], [5.508, 2.968, 6.077], [2.462, 5.862, 11.87], [10.183, 0.298, 5.61], [0.75, 9.684, 6.174], [4.953, 0.424, 5.542], [7.68, 7.106, 9.484], [9.308, 1.839, 7.558], [2.414, 4.472, 11.03], [9.81, 0.24, 9.755], [3.748, 3.67, 11.316], [0.666, 5.363, 5.101], [6.073, 1.426, 6.224], [3.725, 6.947, 6.407], [9.153, 5.271, 6.376], [5.13, 4.514, 8.215], [2.25, 4.856, 9.438], [10.079, 3.424, 11.235], [10.303, 4.247, 5.917], [4.221, 5.457, 5.95], [9.907, 3.414, 9.624], [0.805, 0.123, 9.113], [8.219, 8.628, 14.332], [6.315, 4.653, 9.314], [3.804, 10.355, 7.809], [9.603, 2.018, 11.819], [2.442, 7.147, 5.471], [4.506, 8.368, 6.17], [0.769, 9.697, 7.807], [0.193, 8.203, 5.708], [7.028, 7.952, 13.461], [7.796, 2.778, 14.822], [7.91, 7.113, 7.871], [4.909, 0.551, 8.759], [2.001, 8.451, 12.269], [7.689, 4.542, 8.441], [4.336, 1.841, 9.545], [3.37, 6.848, 8.003], [2.517, 0.469, 12.663], [8.994, 6.525, 10.216], [9.402, 0.508, 11.306], [0.722, 4.88, 24.264], [0.714, 0.878, 22.696], [0.722, 3.403, 22.88], [4.22, -0.374, 24.276], [7.727, 7.234, 19.064], [2.456, 8.513, 19.3], [2.471, 3.729, 24.696], [0.692, 0.635, 20.578], [2.497, 2.024, 20.844], [7.726, -0.796, 18.851], [5.969, 2.289, 23.17], [5.972, -1.522, 24.703], [0.718, -0.377, 24.276], [7.718, 8.656, 22.882], [6.032, -0.537, 20.792], [2.539, 4.135, 14.278], [2.42, 4.705, 20.724], [5.757, 8.713, 17.247], [6.01, 3.288, 19.357], [4.259, 0.625, 20.612], [7.72, 4.879, 24.267], [4.216, 6.127, 22.689], [0.72, 8.658, 22.875], [9.429, 3.292, 19.37], [2.468, 0.92, 24.65], [7.715, 0.879, 22.69], [3.876, 1.879, 15.03], [9.474, 8.444, 19.324], [5.972, 6.169, 24.644], [7.719, -0.372, 24.274], [4.221, 8.654, 22.887], [2.47, 2.287, 23.174], [4.2, 4.27, 19.092], [2.481, 7.228, 21.018], [0.654, -0.74, 19.005], [5.956, 4.749, 20.816], [5.97, 7.541, 23.172], [9.469, 7.544, 23.16], [5.973, 8.448, 19.364], [2.378, 3.311, 19.182], [2.562, -1.394, 17.298], [4.22, 4.874, 24.271], [2.464, 6.172, 24.641], [9.462, 0.923, 24.652], [7.716, 6.129, 22.682], [0.717, 5.852, 20.553], [7.739, 1.92, 19.068], [9.471, 3.734, 24.694], [4.219, 3.403, 22.881], [6.492, 0.744, 16.22], [9.47, 6.174, 24.631], [4.181, 5.811, 20.538], [4.216, 0.875, 22.691], [2.468, 7.54, 23.166], [4.936, 5.648, 16.468], [4.264, -0.791, 19.131], [9.464, 7.26, 21.007], [5.943, 7.237, 21.008], [7.71, 5.853, 20.57], [9.471, -1.521, 24.692], [5.97, 3.728, 24.695], [9.472, 2.014, 21.032], [9.474, 4.74, 20.833], [7.734, 0.588, 20.555], [2.465, -1.523, 24.695], [7.717, 4.446, 19.076], [7.719, 3.406, 22.879], [0.722, 6.128, 22.678], [5.967, 0.92, 24.645], [9.468, 2.291, 23.175], [5.968, 2.026, 21.033], [9.072, 3.234, 17.159], [1.931, 6.878, 15.29], [7.827, 6.805, 12.58], [4.485, 10.646, 13.47], [9.673, 8.599, 17.059], [0.723, 7.25, 19.087], [9.21, 4.599, 11.935], [6.39, 3.112, 17.144], [5.794, 7.595, 14.387], [7.69, -1.086, 16.508], [0.731, 0.196, 16.979], [4.178, 7.196, 19.027], [4.554, 1.729, 18.913], [0.999, 2.164, 15.246], [2.496, 1.376, 17.279], [4.342, 0.305, 17.16], [9.442, -0.547, 20.753], [2.511, 2.951, 15.452], [7.774, 2.32, 16.426], [2.57, 3.845, 16.948], [0.673, 4.41, 18.99], [4.206, 7.255, 16.058], [0.77, -0.833, 15.057], [0.262, 7.78, 15.043], [8.953, 0.784, 16.583], [5.254, 1.637, 12.087], [4.123, -0.713, 15.171], [2.441, -0.502, 20.758]]}, "run_times": ["melt and quench of 2 cells with the learned potential PET-MAD, 64 runs (171 atoms): 2,659 to 7,281 s each on 4 vCPUs (AMD EPYC, Intel Xeon).", "r²SCAN relaxation, 127 runs (171 atoms): 703 to 15,956 s each on 16 vCPUs (AMD EPYC, Intel Xeon).", "HSE06 single point, 4 runs (171 atoms): 905 to 3,491 s each on 16 vCPUs (AMD EPYC, Intel Xeon).", "r²SCAN relaxation, with no result as it passed its time limit: 21,604 s on 16 vCPUs (AMD EPYC)."]}